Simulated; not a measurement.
{"formula": "SrNi2TeO6", "space_group": "R3", "property": "Bader charges", "method": {"name": "r²SCAN+U (U = 2.4 eV on Ni), with Bader's analysis of the density", "program": "our DFT code", "known_error": "In our tests on over 100 crystals, our DFT code's and VASP's mean charges of an element differed by 0.01 e in the median, and by about 0.3 e at most, in perchlorates, where our DFT code's match a calculation with all the electrons."}, "notes": ["Sites are numbered by element in the order of the structure's list, and are given only where an element's atoms differ by 0.05 e or more.", "A Bader charge is not an oxidation state: in a salt it's usually smaller, and in an alloy it also counts how the atoms share the space.", "Our own script averages the atoms' charges, and gives any maximum of the density on a bond between two like atoms of a non-metal or metalloid to those atoms.", "The values leave out spin–orbit coupling.", "The remaining notes are on the crystal's structure and ground state.", "In our tests on oxides of divalent Mn or Ni, the gap in r²SCAN with a U was mostly too narrow, by up to 1.8 eV.", "r²SCAN+U can choose the wrong magnetic order, or give one to a crystal that really has none."], "structure": {"cell": {"a": 5.451, "c": 13.595}, "sites": [["Sr", "3a", 0, 0, 0], ["Ni", "3a", 0, 0, 0.2462], ["Ni", "3a", 0, 0, 0.5446], ["Te", "3a", 0, 0, 0.749], ["O", "9b", 0.0182, 0.6286, 0.4918], ["O", "9b", 0.1165, 0.3644, 0.3212]], "relaxed_in": "r²SCAN+U (U = 2.4 eV on Ni)", "starting_structure": "a calculated one from the Open Quantum Materials Database"}, "values": {"mean_charges_e": {"Sr": 1.62, "Ni": 1.36, "Te": 3.36, "O": -1.28}, "charges_of_unlike_sites_e": {"Ni1": 1.39, "Ni2": 1.33}, "mean_basin_volumes_Å3": {"Sr": 15.0, "Ni": 9.6, "Te": 8.6, "O": 12.3}}, "ground_state": {"method": "r²SCAN+U", "program": "our DFT code", "energy_above_hull_meV_per_atom": 107, "magnetic_order": "antiferromagnetic"}, "repeats": [{"of": "Bader's analysis", "report": ["The program critic2 divided VASP's r²SCAN+U density of our DFT code's structure among the atoms by Bader's method.", "Bader charges, in e, as each element's mean: Sr +1.62, Ni +1.37, Te +3.18 and O −1.26.", "Where an element's atoms differ, their charges by site are: Ni1 +1.40 and Ni2 +1.34."]}], "notes_on_the_results": {"notes": ["The remaining notes are on the crystal's structure and ground state.", "The crystal lies 107 meV per atom above another structure of this formula, one from our own calculations in space group C2/m."]}, "run_times": {"this_property": ["Our DFT code, r²SCAN+U single point with Bader charges (20 atoms, 200 k-points, spin-polarised): 2.0 min on 16 vCPUs (AMD EPYC)."]}}